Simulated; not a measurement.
{"step": "BHOH* → BOH* + H*", "face": "Mo(111)", "about": "Part of a network of reactions for the thermal atomic layer deposition of Mo on itself. The slab was cut from the crystal at rev-vdW-DF2's lattice (a = 3.149 Å), and is 9.7 Å thick, with its lowest 50% of atoms held. In rev-vdW-DF2 its surface energy is 8% above that of the lowest face that was tried, (110). In rev-vdW-DF2's tests of this slab with Cl, CO and an adatom, a finer k-mesh than the energies' moved an energy of adsorption by up to 0.03 eV (1.5%), a wider cell (where the site was the same) by 0.010 eV (0.6%), and more held layers by 0.06 eV (3.7%), where the percentages are of those energies' mean size.", "method": "Plane-wave PAW DFT in our DFT code. rev-vdW-DF2 made the structures and vibrations, from starts that learned potentials proposed, and r²SCAN+rVV10, optB88-vdW and RPBE are single points on those structures. optB88-vdW is close kin to rev-vdW-DF2, so their agreement shows little, and RPBE has no dispersion, so it binds large fragments too weakly. A star marks what is adsorbed. Each fragment is alone in its cell on a clean face, where a film that grows is crowded and rough. Energies are electronic, with no zero-point energy unless they say so. The slab is Mo84, with its lowest 42 atoms held, in a cell of 1.20 nm² by 25 Å, with a dipole correction. Its k-mesh is 2×2 shifted for structures and 3×3 shifted for energies, which are extrapolated from a Gaussian smearing of 0.2 eV. Each energy had a search for lower electronic states. rev-vdW-DF2's also tested for a magnet, and the other methods have spin only where it found one. Wavenumbers are with the slab held still, so by the reduced mass the stretch of a bond to one of its atoms is too low, by up to about half where that atom is much the lighter. Reactants and products are each at their lowest found, and apart, from runs that aren't among those timed here. Atoms count as bonded within 1.22 times the sum of their covalent radii plus 0.1 Å, and hollows of different stacking aren't told apart.", "search": "The learned potential PET-MAD began 18 scans and 40 guesses with the bonds half made, and refined the lowest, which it also tried at 24 other places. Another learned potential climbed from 32 copies of the lowest tops. DFT tried 3 of the lowest paths, and a lower one may exist. Moves between sites and conformers are taken to be faster than the step. One calculator jumped between all these structures, which is the likely cause of any warning on its trajectory's energy.", "known_errors": ["Against 15 barriers of small molecules on Ru, Rh, Ir and NiAl, derived from measurements (three are those of functionals that match molecular beams, one of them RPBE), the mean absolute error was 0.41 eV (46% of the mean size) in rev-vdW-DF2, 0.50 (55%) in r²SCAN+rVV10, 0.35 (39%) in optB88-vdW and 0.16 (18%) in RPBE. On average rev-vdW-DF2 put the 7 from the gas 0.56 eV (77%) too low, the 5 splittings on the surface 0.29 eV (31%) too low and the 3 recombinations 0.28 eV (22%) too high. In rev-vdW-DF2, 29 differences between them of over 0.2 eV (0.87 on average) were 58% off, and 86% had the right sign. So rev-vdW-DF2 missed our pass mark (0.2 eV and 25%, with differences under 50% off and 85% right in sign). RPBE met it. Trends between faces are barely tested. No measured case had a halogen, a precursor or a large ligand, or was on Mo or a silicide.", "A random 162 steps were searched again on PET-MAD alone, about three times as hard and from another seed. In rev-vdW-DF2 its top was over 0.1 eV lower (about 14% of a typical barrier) in 24, and that much higher in 11. Only 10 of the lower ones were converged saddles that lead to the products, and those were at most 0.5 eV lower.", "As a test of the program alone, VASP made r²SCAN+rVV10 single points on the same structures for 1099 steps of smaller fragments without spin. Its barriers differed from our DFT code's by a mean 0.004 eV (0.6% of their mean size), and by at most 0.03."], "outcome": "The top is a saddle that was converged on DFT's forces, with a negative curvature along its mode. DFT relaxations from its two sides gave the structures before and after it. Those could stop at 0.05 eV/Å, so either may be a shelf and no true minimum.", "top_above_the_reactants_eV": {"rev-vdW-DF2": 0.24, "r²SCAN+rVV10": 0.23, "optB88-vdW": 0.27, "RPBE": 0.24, "range": "0.04 eV, 16% of their mean size (0.04 eV without RPBE)"}, "reaction_energy_eV": {"rev-vdW-DF2": -0.03, "r²SCAN+rVV10": -0.07, "optB88-vdW": -0.03, "RPBE": -0.08, "range": "0.05 eV, of values near zero (0.04 eV without RPBE)", "signs": "too near zero to tell"}, "rates": {"about": "By transition-state theory, at kT/h over the highest in free energy of the top and the two sides, with no tunnelling, diffusion or count of equivalent paths. Where two fragments meet, a constant is per site, and is to be multiplied by both coverages. The adsorbate's atoms vibrate harmonically on a rigid slab, with imaginary modes and those under 50 cm⁻¹ raised to that, which understates the entropy of what is loosely bound.", "°C": [200, 300, 400], "forward": {"rev-vdW-DF2_zero_point_change_to_the_top_eV": -0.08, "rev-vdW-DF2_prefactor_over_the_top_at_300_°C_per_s": "6.9e+12", "log10_rate_constant_per_s": {"rev-vdW-DF2": [11.1, 11.4, 11.7], "r²SCAN+rVV10": [11.2, 11.5, 11.8], "optB88-vdW": [10.8, 11.2, 11.5], "RPBE": [11.1, 11.5, 11.7], "range": [0.4, 0.3, 0.3], "range_without_RPBE": [0.4, 0.3, 0.3]}}, "backward": {"rev-vdW-DF2_zero_point_change_to_the_top_eV": -0.01, "rev-vdW-DF2_prefactor_over_the_top_at_300_°C_per_s": "4.2e+12", "log10_rate_constant_per_s": {"rev-vdW-DF2": [9.8, 10.3, 10.7], "r²SCAN+rVV10": [9.6, 10.1, 10.5], "optB88-vdW": [9.5, 10.1, 10.4], "RPBE": [9.4, 10.0, 10.4], "range": [0.4, 0.3, 0.3], "range_without_RPBE": [0.3, 0.2, 0.3]}}}, "in_rev-vdW-DF2": {"apart": {"BHOH*": "B to 4 Mo; H to 1 Mo; O to 1 Mo", "BOH*": "B to 4 Mo; O to 1 Mo", "H*": "H to 2 Mo"}, "along_the_path": {"before": {"eV_against_the_top_on_the_structures_mesh": -0.24, "parting_B1–H2_Å": 1.32, "bonded": "B to 4 Mo; H to 1 Mo; O to 1 Mo"}, "top": {"eV_against_the_top_on_the_structures_mesh": 0.0, "parting_B1–H2_Å": 1.73, "bonded": "B to 4 Mo; H to 2 Mo; O to 1 Mo"}, "after": {"eV_against_the_top_on_the_structures_mesh": -0.37, "parting_B1–H2_Å": 3.09, "bonded": "B to 4 Mo; H to 2 Mo; O to 1 Mo"}}, "at_the_top": {"bonds_to_the_slab_Å": {"B1–Mo(s)": [2.18, 2.34, 2.51, 2.55], "H2–Mo(s)": [1.9, 1.97], "O3–Mo(s)": [2.36]}, "own_bonds_Å": {"B1–O3": 1.45, "O3–H4": 0.98}, "bader_charge_e": -0.89, "bader_charges_e": {"B1": 0.32, "H2": -0.39, "O3": -1.38, "H4": 0.56}, "work_function_eV": {"clean": 4.27, "with_it": 4.0}, "d_band_centre_of_the_bonded_atoms_when_clean_eV": -0.17, "largest_move_of_a_slab_atom_Å": 0.1, "wavenumbers_cm-1": "422i 129 208 252 319 436 558 917 939 1012 1334 3554", "structure_Å": "B1 0.00 0.00 0.60; H2 1.11 -1.26 1.04; O3 -0.88 -0.20 1.73; H4 -0.44 -0.64 2.49; Mo(s) -0.24 0.38 -1.53; Mo(s) 0.63 -2.11 -0.68; Mo(s) -1.93 -1.51 0.08; Mo(s) 2.27 -0.12 0.05"}}, "run_times": ["a search for a fragment's poses with the learned potential PET-MAD (88 atoms): 167 s on 16 vCPUs (Intel Xeon).", "a search for a step's saddles with the learned potential PET-MAD (88 atoms): 565 s on 16 vCPUs (Intel Xeon).", "rev-vdW-DF2 search for a saddle and its ends in our DFT code, with the learned potential PET-MAD choosing the steps (88 atoms): 1,123 s on 16 vCPUs (AMD EPYC).", "rev-vdW-DF2 relaxation of a slab in our DFT code (84 atoms): 71 s on 16 vCPUs (Intel Xeon).", "rev-vdW-DF2 single point on a slab in our DFT code, with a search for lower electronic states, 3 runs (84 to 88 atoms): 55 to 1,440 s each on 16 vCPUs (AMD EPYC, Intel Xeon).", "r²SCAN+rVV10 single point on a slab in our DFT code, with a search for lower electronic states, 2 runs (84 to 88 atoms): 183 to 915 s each on 16 vCPUs (AMD EPYC, Intel Xeon).", "optB88-vdW single point on a slab in our DFT code, with a search for lower electronic states, 2 runs (84 to 88 atoms): 81 to 178 s each on 16 vCPUs (Intel Xeon).", "RPBE single point on a slab in our DFT code, with a search for lower electronic states, 2 runs (84 to 88 atoms): 66 to 168 s each on 16 vCPUs (AMD EPYC, Intel Xeon).", "searches for saddles and their ends with a learned potential, and not DFT (88 atoms): 16 s on one shared H100.", "rev-vdW-DF2 force constants of an adsorbate by finite differences in our DFT code (88 atoms): 2,577 s on 16 vCPUs (Intel Xeon)."]}